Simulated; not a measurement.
{"series": "Ions by the loss of X from Si(OEt)X3, in the gas", "what_changes": "the ligand X", "about": "These values are gathered from the members' own records, and the series may have further members that aren't given here. A pair of members is compared in the methods that have both. The methods disagree on it if two put it in opposite orders, each by more than any stated margin, and it's otherwise too close to tell if one is within that margin. Signs are counted likewise. A percentage is null where the mean size is within the margin. Agreement between methods doesn't show that they're right.", "quantities": [{"quantity": "the threshold at 0 K of dissociative attachment, with the electron on what is lost, in eV", "methods_and_checks": ["A threshold is the least energy that an electron has to bring for the parts at rest, with no barrier or resonance calculated, and a negative one means that the step gives out energy. Single points in PySCF, in a triple-zeta basis with diffuse functions (quadruple zeta for CCSD(T)), on ωB97X-D3(BJ) structures, with a shared spin–orbit shift and, unless the value is vertical, zero-point energy. A member may never have been made. Each ion has the lowest form that any start reached. Other isomers weren't searched for, and may lie lower. Thresholds of attachment aren't checked against measurements."], "members": [{"member": "e⁻ + SiH3(OEt) → SiH2(OEt) + H⁻ (X = H)", "ωB97M-V": 3.18, "PBE0-D3(BJ)": 3.13, "r²SCAN-D4": 3.04, "B2GP-PLYP-D3(BJ)": 3.33, "CCSD(T)": 3.22}, {"member": "e⁻ + SiMe3(OEt) → SiMe2(OEt) + CH3⁻ (X = Me)", "ωB97M-V": 4.01, "PBE0-D3(BJ)": 3.9, "r²SCAN-D4": 3.79, "B2GP-PLYP-D3(BJ)": 3.94, "CCSD(T)": 3.93}, {"member": "e⁻ + SiF3(OEt) → SiF2(OEt) + F⁻ (X = F)", "ωB97M-V": 3.72, "PBE0-D3(BJ)": 3.54, "r²SCAN-D4": 3.58, "B2GP-PLYP-D3(BJ)": 3.62, "CCSD(T)": 3.76}, {"member": "e⁻ + Si(NMe2)3(OEt) → Si(NMe2)2(OEt) + NMe2⁻ (X = NMe2, dimethylamido)", "ωB97M-V": 3.92, "PBE0-D3(BJ)": 3.66, "r²SCAN-D4": 3.48, "B2GP-PLYP-D3(BJ)": 3.8}, {"member": "e⁻ + Si(OH)3(OEt) → Si(OH)2(OEt) + OH⁻ (X = OH, hydroxo)", "ωB97M-V": 4.22, "PBE0-D3(BJ)": 4.05, "r²SCAN-D4": 4.0, "B2GP-PLYP-D3(BJ)": 4.08, "CCSD(T)": 4.15}, {"member": "e⁻ + Si(OMe)3(OEt) → Si(OMe)2(OEt) + OCH3⁻ (X = OMe, methoxo)", "ωB97M-V": 3.9, "PBE0-D3(BJ)": 3.65, "r²SCAN-D4": 3.57, "B2GP-PLYP-D3(BJ)": 3.82}], "agreement": {"margin": 0.05, "all methods": {"on_each_member's_sign": {"agree": 6, "disagree": 0}, "on_each_pair's_order": {"agree": 12, "disagree": 1, "too_close_to_tell": 2}}, "PBE0-D3(BJ) against ωB97M-V": {"on_each_member's_sign": {"agree": 6, "disagree": 0}, "on_each_pair's_order": {"agree": 14, "disagree": 0, "too_close_to_tell": 1}, "mean_difference": -0.17, "mean_absolute_difference_as_percent_of_the_mean_size": 4.4, "mean_absolute_difference_in_changes_between_members_as_percent_of_their_mean_size": 24.3}, "r²SCAN-D4 against ωB97M-V": {"on_each_member's_sign": {"agree": 6, "disagree": 0}, "on_each_pair's_order": {"agree": 12, "disagree": 1, "too_close_to_tell": 2}, "mean_difference": -0.248, "mean_absolute_difference_as_percent_of_the_mean_size": 6.5, "mean_absolute_difference_in_changes_between_members_as_percent_of_their_mean_size": 34.0}, "B2GP-PLYP-D3(BJ) against ωB97M-V": {"on_each_member's_sign": {"agree": 6, "disagree": 0}, "on_each_pair's_order": {"agree": 14, "disagree": 0, "too_close_to_tell": 1}, "mean_difference": -0.06, "mean_absolute_difference_as_percent_of_the_mean_size": 2.9, "mean_absolute_difference_in_changes_between_members_as_percent_of_their_mean_size": 26.6}, "CCSD(T) against ωB97M-V": {"on_each_member's_sign": {"agree": 4, "disagree": 0}, "on_each_pair's_order": {"agree": 6, "disagree": 0}, "mean_difference": -0.0175, "mean_absolute_difference_as_percent_of_the_mean_size": 1.5, "mean_absolute_difference_in_changes_between_members_as_percent_of_their_mean_size": 13.8}}}, {"quantity": "the threshold at 0 K of dissociative ionisation, in eV", "methods_and_checks": ["A threshold is the least energy that an electron has to bring for the parts at rest, with no barrier or resonance calculated, and a negative one means that the step gives out energy. Single points in PySCF, in a triple-zeta basis with diffuse functions (quadruple zeta for CCSD(T)), on ωB97X-D3(BJ) structures, with a shared spin–orbit shift and, unless the value is vertical, zero-point energy. A member may never have been made. Each ion has the lowest form that any start reached. Other isomers weren't searched for, and may lie lower. The check that follows covers only the members that are marked as within it. On 16 measured thresholds of dissociative ionisation (of halomethanes, three hydrides and three carbonyls), ωB97M-V is off by a mean of 0.25 eV (2.1%), which passes the limit of 3% that was set beforehand, as do its trends."], "members": [{"member": "e⁻ + SiH3(OEt) → SiH2(OEt)⁺ + H + 2 e⁻ (X = H)", "ωB97M-V": 10.72, "PBE0-D3(BJ)": 10.7, "r²SCAN-D4": 10.76, "B2GP-PLYP-D3(BJ)": 10.66, "CCSD(T)": 10.81}, {"member": "e⁻ + SiMe3(OEt) → SiMe2(OEt)⁺ + CH3 + 2 e⁻ (X = Me)", "ωB97M-V": 9.81, "PBE0-D3(BJ)": 9.77, "r²SCAN-D4": 9.64, "B2GP-PLYP-D3(BJ)": 9.72, "CCSD(T)": 9.9}, {"member": "e⁻ + SiF3(OEt) → SiF2(OEt)⁺ + F + 2 e⁻ (X = F)", "ωB97M-V": 14.64, "PBE0-D3(BJ)": 14.57, "r²SCAN-D4": 14.67, "B2GP-PLYP-D3(BJ)": 14.63, "CCSD(T)": 14.78}, {"member": "e⁻ + Si(NMe2)3(OEt) → Si(NMe2)2(OEt)⁺ + NMe2 + 2 e⁻ (X = NMe2, dimethylamido)", "ωB97M-V": 9.48, "PBE0-D3(BJ)": 9.36, "r²SCAN-D4": 9.23, "B2GP-PLYP-D3(BJ)": 9.4}, {"member": "e⁻ + Si(OH)3(OEt) → Si(OH)2(OEt)⁺ + OH + 2 e⁻ (X = OH, hydroxo)", "ωB97M-V": 12.16, "PBE0-D3(BJ)": 12.08, "r²SCAN-D4": 12.1, "B2GP-PLYP-D3(BJ)": 12.13, "CCSD(T)": 12.28}, {"member": "e⁻ + Si(OMe)3(OEt) → Si(OMe)2(OEt)⁺ + OCH3 + 2 e⁻ (X = OMe, methoxo)", "ωB97M-V": 11.22, "PBE0-D3(BJ)": 11.09, "r²SCAN-D4": 11.07, "B2GP-PLYP-D3(BJ)": 11.2}], "agreement": {"margin": 0.05, "all methods": {"on_each_member's_sign": {"agree": 6, "disagree": 0}, "on_each_pair's_order": {"agree": 15, "disagree": 0}}, "PBE0-D3(BJ) against ωB97M-V": {"on_each_member's_sign": {"agree": 6, "disagree": 0}, "on_each_pair's_order": {"agree": 15, "disagree": 0}, "mean_difference": -0.0767, "mean_absolute_difference_as_percent_of_the_mean_size": 0.7, "mean_absolute_difference_in_changes_between_members_as_percent_of_their_mean_size": 2.4}, "r²SCAN-D4 against ωB97M-V": {"on_each_member's_sign": {"agree": 6, "disagree": 0}, "on_each_pair's_order": {"agree": 15, "disagree": 0}, "mean_difference": -0.0933, "mean_absolute_difference_as_percent_of_the_mean_size": 1.0, "mean_absolute_difference_in_changes_between_members_as_percent_of_their_mean_size": 6.4}, "B2GP-PLYP-D3(BJ) against ωB97M-V": {"on_each_member's_sign": {"agree": 6, "disagree": 0}, "on_each_pair's_order": {"agree": 15, "disagree": 0}, "mean_difference": -0.0483, "mean_absolute_difference_as_percent_of_the_mean_size": 0.4, "mean_absolute_difference_in_changes_between_members_as_percent_of_their_mean_size": 1.8}, "CCSD(T) against ωB97M-V": {"on_each_member's_sign": {"agree": 4, "disagree": 0}, "on_each_pair's_order": {"agree": 6, "disagree": 0}, "mean_difference": 0.11, "mean_absolute_difference_as_percent_of_the_mean_size": 0.9, "mean_absolute_difference_in_changes_between_members_as_percent_of_their_mean_size": 1.1}}}, {"quantity": "the threshold at 0 K of dissociative attachment, with the electron on what remains, in eV", "methods_and_checks": ["A threshold is the least energy that an electron has to bring for the parts at rest, with no barrier or resonance calculated, and a negative one means that the step gives out energy. Single points in PySCF, in a triple-zeta basis with diffuse functions (quadruple zeta for CCSD(T)), on ωB97X-D3(BJ) structures, with a shared spin–orbit shift and, unless the value is vertical, zero-point energy. A member may never have been made. Each ion has the lowest form that any start reached. Other isomers weren't searched for, and may lie lower. Thresholds of attachment aren't checked against measurements."], "members": [{"member": "e⁻ + SiH3(OEt) → SiH2(OEt)⁻ + H (X = H)", "ωB97M-V": 2.55, "PBE0-D3(BJ)": 2.5, "r²SCAN-D4": 2.56, "B2GP-PLYP-D3(BJ)": 2.66, "CCSD(T)": 2.61}, {"member": "e⁻ + SiMe3(OEt) → SiMe2(OEt)⁻ + CH3 (X = Me)", "ωB97M-V": 3.02, "PBE0-D3(BJ)": 2.99, "r²SCAN-D4": 2.86, "B2GP-PLYP-D3(BJ)": 3.02, "CCSD(T)": 2.97}, {"member": "e⁻ + SiF3(OEt) → SiF2(OEt)⁻ + F (X = F)", "ωB97M-V": 4.88, "PBE0-D3(BJ)": 4.85, "r²SCAN-D4": 5.06, "B2GP-PLYP-D3(BJ)": 5.04, "CCSD(T)": 5.06}, {"member": "e⁻ + Si(NMe2)3(OEt) → Si(NMe2)2(OEt)⁻ + NMe2 (X = NMe2, dimethylamido)", "ωB97M-V": 3.12, "PBE0-D3(BJ)": 3.03, "r²SCAN-D4": 2.89, "B2GP-PLYP-D3(BJ)": 3.22}, {"member": "e⁻ + Si(OH)3(OEt) → Si(OH)2(OEt)⁻ + OH (X = OH, hydroxo)", "ωB97M-V": 4.42, "PBE0-D3(BJ)": 4.37, "r²SCAN-D4": 4.45, "B2GP-PLYP-D3(BJ)": 4.54, "CCSD(T)": 4.53}, {"member": "e⁻ + Si(OMe)3(OEt) → Si(OMe)2(OEt)⁻ + OCH3 (X = OMe, methoxo)", "ωB97M-V": 3.81, "PBE0-D3(BJ)": 3.71, "r²SCAN-D4": 3.72, "B2GP-PLYP-D3(BJ)": 4.01}], "agreement": {"margin": 0.05, "all methods": {"on_each_member's_sign": {"agree": 6, "disagree": 0}, "on_each_pair's_order": {"agree": 14, "disagree": 0, "too_close_to_tell": 1}}, "PBE0-D3(BJ) against ωB97M-V": {"on_each_member's_sign": {"agree": 6, "disagree": 0}, "on_each_pair's_order": {"agree": 14, "disagree": 0, "too_close_to_tell": 1}, "mean_difference": -0.0583, "mean_absolute_difference_as_percent_of_the_mean_size": 1.6, "mean_absolute_difference_in_changes_between_members_as_percent_of_their_mean_size": 3.2}, "r²SCAN-D4 against ωB97M-V": {"on_each_member's_sign": {"agree": 6, "disagree": 0}, "on_each_pair's_order": {"agree": 14, "disagree": 0, "too_close_to_tell": 1}, "mean_difference": -0.0433, "mean_absolute_difference_as_percent_of_the_mean_size": 3.2, "mean_absolute_difference_in_changes_between_members_as_percent_of_their_mean_size": 16.4}, "B2GP-PLYP-D3(BJ) against ωB97M-V": {"on_each_member's_sign": {"agree": 6, "disagree": 0}, "on_each_pair's_order": {"agree": 15, "disagree": 0}, "mean_difference": 0.115, "mean_absolute_difference_as_percent_of_the_mean_size": 3.2, "mean_absolute_difference_in_changes_between_members_as_percent_of_their_mean_size": 7.2}, "CCSD(T) against ωB97M-V": {"on_each_member's_sign": {"agree": 4, "disagree": 0}, "on_each_pair's_order": {"agree": 6, "disagree": 0}, "mean_difference": 0.075, "mean_absolute_difference_as_percent_of_the_mean_size": 2.7, "mean_absolute_difference_in_changes_between_members_as_percent_of_their_mean_size": 8.8}}}]}